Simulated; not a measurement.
{"formula": "Mn(SCN)2", "space_group": "C2/m", "property": "Bader charges", "method": {"name": "r²SCAN+rVV10, with Bader's analysis of the density", "program": "our DFT code", "known_error": "In our tests on over 100 crystals, our DFT code's and VASP's mean charges of an element differed by 0.01 e in the median, and by about 0.3 e at most, in perchlorates, where our DFT code's match a calculation with all the electrons."}, "notes": ["A Bader charge is not an oxidation state: in a salt it's usually smaller, and in an alloy it also counts how the atoms share the space.", "Our own script averages the atoms' charges, and gives any maximum of the density on a bond between two like atoms of a non-metal or metalloid to those atoms.", "The remaining notes are on the crystal's structure and ground state.", "Without a U, the gap in r²SCAN+rVV10 of a compound with moments on an open d shell can be several times too narrow.", "r²SCAN+rVV10 can choose the wrong magnetic order, or give one to a crystal that really has none."], "structure": {"cell": {"a": 10.653, "b": 3.846, "c": 6.11, "beta": 103.22}, "sites": [["Mn", "2a", 0, 0, 0], ["C", "4i", 0.2424, 0, 0.7802], ["N", "4i", 0.1419, 0, 0.8273], ["S", "4i", 0.3829, 0, 0.7162]], "relaxed_in": "r²SCAN+rVV10", "starting_structure": "a calculated one from the Open Quantum Materials Database"}, "values": {"mean_charges_e": {"Mn": 1.42, "C": 0.59, "N": -1.45, "S": 0.15}, "mean_basin_volumes_Å3": {"Mn": 11.3, "C": 10.0, "N": 18.8, "S": 26.4}}, "ground_state": {"method": "r²SCAN+rVV10", "program": "our DFT code", "energy_above_hull_meV_per_atom": 268, "magnetic_order": "antiferromagnetic"}, "run_times": {"this_property": ["Our DFT code, r²SCAN+rVV10 single point with Bader charges (14 atoms, 150 k-points, spin-polarised): 22 s on 16 vCPUs (AMD EPYC)."]}}